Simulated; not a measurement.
{"formula": "Ta3W4Cr", "space_group": "P4/mmm", "property": "relaxed structure and formation energy", "method": {"name": "r²SCAN", "program": "dft", "known_error": "On alloys and other crystals with few anions or none in our tests, it missed measured formation enthalpies by 0.05 eV per atom and volumes by 1.5% on average. Its competing phases and elements may have used any of our builds. Put on one zero, their energies agreed within 0.13 meV per atom in nine of ten, but about one magnetic run in fifty ended in another state."}, "notes": ["A learned potential took the relaxation's first steps, and DFT finished it. No distortion of lower symmetry was looked for, except any that an order of spins or orbitals brings, so the crystal may be unstable against one.", "The values with spin–orbit coupling rest on a further run, with no atom moved. All the others leave it out.", "The hull is built from a list of measured and predicted phases of these elements, in the same method. Most of those were relaxed by a learned potential and then loosely by DFT, which in a few left the potential's cell as it was.", "In our tests the cohesive energies of 22 transition metals missed by 0.4 eV per atom on average, and a compound carries its elements' errors in proportion.", "The states at the Fermi level are averaged over about 0.1 eV.", "A label such as Ta1 counts that element's sites, in the structure's order.", "The formation energy is relative to bcc Ta, bcc W and antiferromagnetic bcc Cr.", "Our list of phases has no other structure of this formula, so none was compared.", "r²SCAN puts the magnetic metals Cr, Fe and Co too low in energy beside many of their compounds, so one that has been made can seem unstable, most of all where that element is among its competing phases. In our tests, the formation energies of CoSb, Co₂P, Zr₂Co, HfCo₂, FeGe, FeSi and Cr₃Si lay about 0.1 to 0.2 eV per atom above measured ones, but those of Pt's alloys with Cr or Fe (CrPt₃, FePt, FePt₃ and Fe₃Pt) lay about as far below."], "structure": {"cell": {"a": 3.174, "c": 12.74}, "sites": [["Ta", "1a", 0, 0, 0], ["Ta", "2g", 0, 0, 0.2557], ["W", "2h", 0.5, 0.5, 0.129], ["W", "2h", 0.5, 0.5, 0.3861], ["Cr", "1b", 0, 0, 0.5]], "relaxed_in": "r²SCAN", "before_relaxation": {"source": "a calculated one from the Alexandria database", "space_group": "P4/mmm", "cell": {"a": 3.193, "c": 12.805}, "sites": [["Ta", "1a", 0, 0, 0], ["Ta", "2g", 0, 0, 0.2559], ["W", "2h", 0.5, 0.5, 0.1289], ["W", "2h", 0.5, 0.5, 0.3856], ["Cr", "1b", 0, 0, 0.5]]}}, "values": {"formation_energy_eV_per_atom": -0.008, "energy_above_hull_meV_per_atom": 92, "cohesive_energy_eV_per_atom": 7.41, "band_gap_eV": 0.0, "states_at_fermi_level_per_eV_per_atom": 0.46, "unenhanced_sommerfeld_coefficient_mJ_per_K2_per_mol_of_atoms": 1.09, "density_g_per_cm3": 17.21, "volume_Å3_per_atom": 16.05, "magnetic_order": "none", "formation_energy_with_spin_orbit_eV_per_atom": -0.004, "band_gap_with_spin_orbit_eV": 0.0, "states_at_fermi_level_with_spin_orbit_per_eV_per_atom": 0.45, "dimensions_of_bonding": 3, "is_polar": false, "nearest_neighbours_Å": {"W–Cr": 2.67, "Ta–W": 2.76}, "neighbours": {"Ta1": "8 W at 2.78 Å and 6 Ta (4 at 3.17 and 2 at 3.26 Å)", "Ta2": "8 W (4 at 2.76 and 4 at 2.79 Å), 1 Cr at 3.11 Å and 5 Ta (4 at 3.17 and 1 at 3.26 Å)", "W1": "8 Ta (4 at 2.76 and 4 at 2.78 Å) and 6 W (4 at 3.17, 1 at 3.28 and 1 at 3.29 Å)", "W2": "4 Cr at 2.67 Å, 4 Ta at 2.79 Å and 6 W (1 at 2.90, 4 at 3.17 and 1 at 3.28 Å)", "Cr": "8 W at 2.67 Å and 2 Ta at 3.11 Å"}, "shortest_distances_of_other_pairs_Å": {"Cr–Cr": 3.17}, "lowest_mixture_of_other_formulas": [{"formula": "Ta4W5", "space_group": "P-3m1", "share_of_atoms": 0.562, "formation_energy_eV_per_atom": -0.113, "structure_is_by_analogy": true}, {"formula": "Ta2W3", "space_group": "I4/mmm", "share_of_atoms": 0.312, "formation_energy_eV_per_atom": -0.117, "structure_is_from": "our own calculations"}, {"formula": "Cr", "share_of_atoms": 0.125}], "energy_above_that_mixture_meV_per_atom": 92}, "notes_on_the_results": {"notes": ["No lower state came from starting with parallel or opposed spins."]}, "run_times": {"relaxation_and_ground_state": ["The learned potential PET-OMat, first guess at the structure, which DFT may not use (8 atoms): 7 s on 4 vCPUs (Intel Xeon).", "r²SCAN single point, 12 runs: from 6 s (8 atoms, 256 k-points, light settings) to 33 s (16 atoms, 128 k-points, spin-polarised, light settings) on 4 vCPUs (Intel Xeon), summing to 3.2 min.", "r²SCAN single point, 3 runs (spin-polarised, light settings): from 15 s (16 atoms, 128 k-points) to 52 s (32 atoms, 64 k-points) on 16 vCPUs (Intel Xeon), summing to 87 s.", "r²SCAN relaxation (8 atoms, 288 k-points, 4 steps): 9 s on 4 vCPUs (Intel Xeon).", "r²SCAN relaxation, 3 runs (8 atoms): from 10 s (676 k-points, 4 steps) to 19 s (256 k-points, spin-polarised, 7 steps) on 16 vCPUs (Intel Xeon), summing to 47 s.", "r²SCAN single point with band energies (8 atoms, 324 k-points, bands at 198 k-points): 8 s on 16 vCPUs (Intel Xeon).", "r²SCAN single point with density of states (8 atoms, 243 k-points, 1,944-point k-mesh for the density of states): 10 s on 4 vCPUs (Intel Xeon).", "r²SCAN+SOC single point with density of states (8 atoms, 243 k-points, 1,944-point k-mesh for the density of states): 23 s on 16 vCPUs (Intel Xeon).", "Together these used 59 vCPU-minutes."]}}